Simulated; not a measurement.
{"series": "X–H + HF → X–F + H₂ (X is the site's own atom), at the dangling bond that H166 leaves in a stack of Si₃N₄ on the polar faces of Al₀.₂₅Ga₀.₇₅N, and in stacks of the same bonding, by the channel's share of Al", "what_changes": "the channel's share of Al", "about": "These values are gathered from the members' own records, and the series may have further members that aren't given here. A pair of members is compared in the methods that have both. The methods disagree on it if two put it in opposite orders, each by more than any stated margin, and it's otherwise too close to tell if one is within that margin. Signs are counted likewise. A percentage is null where the mean size is within the margin. Agreement between methods doesn't show that they're right.", "quantities": [{"quantity": "the barrier from the start, in eV", "methods_and_checks": ["Plane-wave PAW DFT, with waves that fade out about a cutoff of 510 eV and end at 561, the one k-point (¼, ¼, ¼) and 0.01 eV of Gaussian smearing. A learned potential proposed each route, and r²SCAN and HSE06 each relaxed its ends and its elastic band, unless a member's note says otherwise. The other hybrids are single points on HSE06's path, and the other functionals on r²SCAN's. Each member has its own lowest route, so the partner atoms can differ, as well as what the series changes. A route has a start and an end. Each is this route's own local minimum, with the reactants or the products side by side, and their lowest form can lie well under it. A site alone was relaxed once from the clean stack's structure, with no search for lower forms. Against 10 measured activation energies of H₂'s reaction with dangling bonds and of the H's loss, with zero-point terms, HSE06 was 0.35 eV off on average (16% of their size). That missed our marks, but beat predicting no change between like cases. The others' mean misses were: HISS 0.36 eV (17%), r²SCAN 0.39 eV (18%). At the Si and Ge of a channel, its barriers counted from H₂ in the gas were on average 0.33 eV too low (21%), and its energies to free an H atom 0.48 eV too high (18%). Some of the measured barriers count from H₂ dissolved in the oxide, which could move that first error by 0.1 eV (6%) either way. Those are all in Si, SiGe, SiC or SiO₂, and no other material's, passivant's or step's energy was checked."], "members": [{"member": "0%: a dangling bond on Si, backed by three N, with GaN", "HSE06": 1.75, "HISS": 1.88, "r²SCAN": 1.69, "r²SCAN+rVV10": 1.69, "RPBE": 1.58}, {"member": "25%: a dangling bond on Si, backed by three N, with Al₀.₂₅Ga₀.₇₅N", "HSE06": 1.74, "HISS": 1.88, "r²SCAN": 1.68, "r²SCAN+rVV10": 1.68, "RPBE": 1.57}], "agreement": {"margin": 0.05, "all methods": {"on_each_member's_sign": {"agree": 2, "disagree": 0}, "on_each_pair's_order": {"agree": 0, "disagree": 0, "too_close_to_tell": 1}}, "HISS against HSE06": {"on_each_member's_sign": {"agree": 2, "disagree": 0}, "on_each_pair's_order": {"agree": 0, "disagree": 0, "too_close_to_tell": 1}, "mean_difference": 0.135, "mean_absolute_difference_as_percent_of_the_mean_size": 7.7, "mean_absolute_difference_in_changes_between_members_as_percent_of_their_mean_size": null}, "r²SCAN against HSE06": {"on_each_member's_sign": {"agree": 2, "disagree": 0}, "on_each_pair's_order": {"agree": 0, "disagree": 0, "too_close_to_tell": 1}, "mean_difference": -0.06, "mean_absolute_difference_as_percent_of_the_mean_size": 3.4, "mean_absolute_difference_in_changes_between_members_as_percent_of_their_mean_size": null}, "r²SCAN+rVV10 against HSE06": {"on_each_member's_sign": {"agree": 2, "disagree": 0}, "on_each_pair's_order": {"agree": 0, "disagree": 0, "too_close_to_tell": 1}, "mean_difference": -0.06, "mean_absolute_difference_as_percent_of_the_mean_size": 3.4, "mean_absolute_difference_in_changes_between_members_as_percent_of_their_mean_size": null}, "RPBE against HSE06": {"on_each_member's_sign": {"agree": 2, "disagree": 0}, "on_each_pair's_order": {"agree": 0, "disagree": 0, "too_close_to_tell": 1}, "mean_difference": -0.17, "mean_absolute_difference_as_percent_of_the_mean_size": 9.7, "mean_absolute_difference_in_changes_between_members_as_percent_of_their_mean_size": null}}}, {"quantity": "the reverse barrier, in eV", "methods_and_checks": ["Plane-wave PAW DFT, with waves that fade out about a cutoff of 510 eV and end at 561, the one k-point (¼, ¼, ¼) and 0.01 eV of Gaussian smearing. A learned potential proposed each route, and r²SCAN and HSE06 each relaxed its ends and its elastic band, unless a member's note says otherwise. The other hybrids are single points on HSE06's path, and the other functionals on r²SCAN's. Each member has its own lowest route, so the partner atoms can differ, as well as what the series changes. A route has a start and an end. Each is this route's own local minimum, with the reactants or the products side by side, and their lowest form can lie well under it. A site alone was relaxed once from the clean stack's structure, with no search for lower forms. Against 10 measured activation energies of H₂'s reaction with dangling bonds and of the H's loss, with zero-point terms, HSE06 was 0.35 eV off on average (16% of their size). That missed our marks, but beat predicting no change between like cases. The others' mean misses were: HISS 0.36 eV (17%), r²SCAN 0.39 eV (18%). At the Si and Ge of a channel, its barriers counted from H₂ in the gas were on average 0.33 eV too low (21%), and its energies to free an H atom 0.48 eV too high (18%). Some of the measured barriers count from H₂ dissolved in the oxide, which could move that first error by 0.1 eV (6%) either way. Those are all in Si, SiGe, SiC or SiO₂, and no other material's, passivant's or step's energy was checked."], "members": [{"member": "0%: a dangling bond on Si, backed by three N, with GaN", "HSE06": 0.75, "HISS": 0.85, "r²SCAN": 0.7, "r²SCAN+rVV10": 0.68, "RPBE": 0.57}, {"member": "25%: a dangling bond on Si, backed by three N, with Al₀.₂₅Ga₀.₇₅N", "HSE06": 0.76, "HISS": 0.86, "r²SCAN": 0.71, "r²SCAN+rVV10": 0.69, "RPBE": 0.59}], "agreement": {"margin": 0.05, "all methods": {"on_each_member's_sign": {"agree": 2, "disagree": 0}, "on_each_pair's_order": {"agree": 0, "disagree": 0, "too_close_to_tell": 1}}, "HISS against HSE06": {"on_each_member's_sign": {"agree": 2, "disagree": 0}, "on_each_pair's_order": {"agree": 0, "disagree": 0, "too_close_to_tell": 1}, "mean_difference": 0.1, "mean_absolute_difference_as_percent_of_the_mean_size": 13.2, "mean_absolute_difference_in_changes_between_members_as_percent_of_their_mean_size": null}, "r²SCAN against HSE06": {"on_each_member's_sign": {"agree": 2, "disagree": 0}, "on_each_pair's_order": {"agree": 0, "disagree": 0, "too_close_to_tell": 1}, "mean_difference": -0.05, "mean_absolute_difference_as_percent_of_the_mean_size": 6.6, "mean_absolute_difference_in_changes_between_members_as_percent_of_their_mean_size": null}, "r²SCAN+rVV10 against HSE06": {"on_each_member's_sign": {"agree": 2, "disagree": 0}, "on_each_pair's_order": {"agree": 0, "disagree": 0, "too_close_to_tell": 1}, "mean_difference": -0.07, "mean_absolute_difference_as_percent_of_the_mean_size": 9.3, "mean_absolute_difference_in_changes_between_members_as_percent_of_their_mean_size": null}, "RPBE against HSE06": {"on_each_member's_sign": {"agree": 2, "disagree": 0}, "on_each_pair's_order": {"agree": 0, "disagree": 0, "too_close_to_tell": 1}, "mean_difference": -0.175, "mean_absolute_difference_as_percent_of_the_mean_size": 23.2, "mean_absolute_difference_in_changes_between_members_as_percent_of_their_mean_size": null}}}, {"quantity": "the reaction energy, in eV", "methods_and_checks": ["Plane-wave PAW DFT, with waves that fade out about a cutoff of 510 eV and end at 561, the one k-point (¼, ¼, ¼) and 0.01 eV of Gaussian smearing. A learned potential proposed each route, and r²SCAN and HSE06 each relaxed its ends and its elastic band, unless a member's note says otherwise. The other hybrids are single points on HSE06's path, and the other functionals on r²SCAN's. Each member has its own lowest route, so the partner atoms can differ, as well as what the series changes. A route has a start and an end. Each is this route's own local minimum, with the reactants or the products side by side, and their lowest form can lie well under it. A site alone was relaxed once from the clean stack's structure, with no search for lower forms. Against 10 measured activation energies of H₂'s reaction with dangling bonds and of the H's loss, with zero-point terms, HSE06 was 0.35 eV off on average (16% of their size). That missed our marks, but beat predicting no change between like cases. The others' mean misses were: HISS 0.36 eV (17%), r²SCAN 0.39 eV (18%). At the Si and Ge of a channel, its barriers counted from H₂ in the gas were on average 0.33 eV too low (21%), and its energies to free an H atom 0.48 eV too high (18%). Some of the measured barriers count from H₂ dissolved in the oxide, which could move that first error by 0.1 eV (6%) either way. Those are all in Si, SiGe, SiC or SiO₂, and no other material's, passivant's or step's energy was checked."], "members": [{"member": "0%: a dangling bond on Si, backed by three N, with GaN", "HSE06": 1.0, "HISS": 1.03, "r²SCAN": 1.0, "r²SCAN+rVV10": 1.01, "RPBE": 1.0}, {"member": "25%: a dangling bond on Si, backed by three N, with Al₀.₂₅Ga₀.₇₅N", "HSE06": 0.98, "HISS": 1.01, "r²SCAN": 0.98, "r²SCAN+rVV10": 1.0, "RPBE": 0.98}], "agreement": {"margin": 0.05, "all methods": {"on_each_member's_sign": {"agree": 2, "disagree": 0}, "on_each_pair's_order": {"agree": 0, "disagree": 0, "too_close_to_tell": 1}}, "HISS against HSE06": {"on_each_member's_sign": {"agree": 2, "disagree": 0}, "on_each_pair's_order": {"agree": 0, "disagree": 0, "too_close_to_tell": 1}, "mean_difference": 0.03, "mean_absolute_difference_as_percent_of_the_mean_size": 3.0, "mean_absolute_difference_in_changes_between_members_as_percent_of_their_mean_size": null}, "r²SCAN against HSE06": {"on_each_member's_sign": {"agree": 2, "disagree": 0}, "on_each_pair's_order": {"agree": 0, "disagree": 0, "too_close_to_tell": 1}, "mean_difference": 0.0, "mean_absolute_difference_as_percent_of_the_mean_size": 0.0, "mean_absolute_difference_in_changes_between_members_as_percent_of_their_mean_size": null}, "r²SCAN+rVV10 against HSE06": {"on_each_member's_sign": {"agree": 2, "disagree": 0}, "on_each_pair's_order": {"agree": 0, "disagree": 0, "too_close_to_tell": 1}, "mean_difference": 0.015, "mean_absolute_difference_as_percent_of_the_mean_size": 1.5, "mean_absolute_difference_in_changes_between_members_as_percent_of_their_mean_size": null}, "RPBE against HSE06": {"on_each_member's_sign": {"agree": 2, "disagree": 0}, "on_each_pair's_order": {"agree": 0, "disagree": 0, "too_close_to_tell": 1}, "mean_difference": 0.0, "mean_absolute_difference_as_percent_of_the_mean_size": 0.0, "mean_absolute_difference_in_changes_between_members_as_percent_of_their_mean_size": null}}}, {"quantity": "the top's height over the separated reactants, with the site neutral, any molecule in the gas and any carrier at the band edge of the material that each member names, in eV", "methods_and_checks": ["Plane-wave PAW DFT, with waves that fade out about a cutoff of 510 eV and end at 561, the one k-point (¼, ¼, ¼) and 0.01 eV of Gaussian smearing. A learned potential proposed each route, and r²SCAN and HSE06 each relaxed its ends and its elastic band, unless a member's note says otherwise. The other hybrids are single points on HSE06's path, and the other functionals on r²SCAN's. Each member has its own lowest route, so the partner atoms can differ, as well as what the series changes. A route has a start and an end. Each is this route's own local minimum, with the reactants or the products side by side, and their lowest form can lie well under it. A site alone was relaxed once from the clean stack's structure, with no search for lower forms. Against 10 measured activation energies of H₂'s reaction with dangling bonds and of the H's loss, with zero-point terms, HSE06 was 0.35 eV off on average (16% of their size). That missed our marks, but beat predicting no change between like cases. The others' mean misses were: HISS 0.36 eV (17%), r²SCAN 0.39 eV (18%). At the Si and Ge of a channel, its barriers counted from H₂ in the gas were on average 0.33 eV too low (21%), and its energies to free an H atom 0.48 eV too high (18%). Some of the measured barriers count from H₂ dissolved in the oxide, which could move that first error by 0.1 eV (6%) either way. Those are all in Si, SiGe, SiC or SiO₂, and no other material's, passivant's or step's energy was checked."], "members": [{"member": "0%: a dangling bond on Si, backed by three N, with GaN", "HSE06": 1.98, "HISS": 2.03, "r²SCAN": 1.71, "r²SCAN+rVV10": 1.52, "RPBE": 2.29}, {"member": "25%: a dangling bond on Si, backed by three N, with Al₀.₂₅Ga₀.₇₅N", "HSE06": 1.97, "HISS": 2.03, "r²SCAN": 1.71, "r²SCAN+rVV10": 1.52, "RPBE": 2.28}], "agreement": {"margin": 0.05, "all methods": {"on_each_member's_sign": {"agree": 2, "disagree": 0}, "on_each_pair's_order": {"agree": 0, "disagree": 0, "too_close_to_tell": 1}}, "HISS against HSE06": {"on_each_member's_sign": {"agree": 2, "disagree": 0}, "on_each_pair's_order": {"agree": 0, "disagree": 0, "too_close_to_tell": 1}, "mean_difference": 0.055, "mean_absolute_difference_as_percent_of_the_mean_size": 2.8, "mean_absolute_difference_in_changes_between_members_as_percent_of_their_mean_size": null}, "r²SCAN against HSE06": {"on_each_member's_sign": {"agree": 2, "disagree": 0}, "on_each_pair's_order": {"agree": 0, "disagree": 0, "too_close_to_tell": 1}, "mean_difference": -0.265, "mean_absolute_difference_as_percent_of_the_mean_size": 13.4, "mean_absolute_difference_in_changes_between_members_as_percent_of_their_mean_size": null}, "r²SCAN+rVV10 against HSE06": {"on_each_member's_sign": {"agree": 2, "disagree": 0}, "on_each_pair's_order": {"agree": 0, "disagree": 0, "too_close_to_tell": 1}, "mean_difference": -0.455, "mean_absolute_difference_as_percent_of_the_mean_size": 23.0, "mean_absolute_difference_in_changes_between_members_as_percent_of_their_mean_size": null}, "RPBE against HSE06": {"on_each_member's_sign": {"agree": 2, "disagree": 0}, "on_each_pair's_order": {"agree": 0, "disagree": 0, "too_close_to_tell": 1}, "mean_difference": 0.31, "mean_absolute_difference_as_percent_of_the_mean_size": 15.7, "mean_absolute_difference_in_changes_between_members_as_percent_of_their_mean_size": null}}}, {"quantity": "the reaction energy between the separated reactants and products, in eV", "methods_and_checks": ["Plane-wave PAW DFT, with waves that fade out about a cutoff of 510 eV and end at 561, the one k-point (¼, ¼, ¼) and 0.01 eV of Gaussian smearing. A learned potential proposed each route, and r²SCAN and HSE06 each relaxed its ends and its elastic band, unless a member's note says otherwise. The other hybrids are single points on HSE06's path, and the other functionals on r²SCAN's. Each member has its own lowest route, so the partner atoms can differ, as well as what the series changes. A route has a start and an end. Each is this route's own local minimum, with the reactants or the products side by side, and their lowest form can lie well under it. A site alone was relaxed once from the clean stack's structure, with no search for lower forms. Against 10 measured activation energies of H₂'s reaction with dangling bonds and of the H's loss, with zero-point terms, HSE06 was 0.35 eV off on average (16% of their size). That missed our marks, but beat predicting no change between like cases. The others' mean misses were: HISS 0.36 eV (17%), r²SCAN 0.39 eV (18%). At the Si and Ge of a channel, its barriers counted from H₂ in the gas were on average 0.33 eV too low (21%), and its energies to free an H atom 0.48 eV too high (18%). Some of the measured barriers count from H₂ dissolved in the oxide, which could move that first error by 0.1 eV (6%) either way. Those are all in Si, SiGe, SiC or SiO₂, and no other material's, passivant's or step's energy was checked."], "members": [{"member": "0%: a dangling bond on Si, backed by three N, with GaN", "HSE06": -1.07, "HISS": -1.16, "r²SCAN": -1.32, "r²SCAN+rVV10": -1.39, "RPBE": -0.9}, {"member": "25%: a dangling bond on Si, backed by three N, with Al₀.₂₅Ga₀.₇₅N", "HSE06": -1.08, "HISS": -1.16, "r²SCAN": -1.33, "r²SCAN+rVV10": -1.4, "RPBE": -0.91}], "agreement": {"margin": 0.05, "all methods": {"on_each_member's_sign": {"agree": 2, "disagree": 0}, "on_each_pair's_order": {"agree": 0, "disagree": 0, "too_close_to_tell": 1}}, "HISS against HSE06": {"on_each_member's_sign": {"agree": 2, "disagree": 0}, "on_each_pair's_order": {"agree": 0, "disagree": 0, "too_close_to_tell": 1}, "mean_difference": -0.085, "mean_absolute_difference_as_percent_of_the_mean_size": 7.9, "mean_absolute_difference_in_changes_between_members_as_percent_of_their_mean_size": null}, "r²SCAN against HSE06": {"on_each_member's_sign": {"agree": 2, "disagree": 0}, "on_each_pair's_order": {"agree": 0, "disagree": 0, "too_close_to_tell": 1}, "mean_difference": -0.25, "mean_absolute_difference_as_percent_of_the_mean_size": 23.3, "mean_absolute_difference_in_changes_between_members_as_percent_of_their_mean_size": null}, "r²SCAN+rVV10 against HSE06": {"on_each_member's_sign": {"agree": 2, "disagree": 0}, "on_each_pair's_order": {"agree": 0, "disagree": 0, "too_close_to_tell": 1}, "mean_difference": -0.32, "mean_absolute_difference_as_percent_of_the_mean_size": 29.8, "mean_absolute_difference_in_changes_between_members_as_percent_of_their_mean_size": null}, "RPBE against HSE06": {"on_each_member's_sign": {"agree": 2, "disagree": 0}, "on_each_pair's_order": {"agree": 0, "disagree": 0, "too_close_to_tell": 1}, "mean_difference": 0.17, "mean_absolute_difference_as_percent_of_the_mean_size": 15.8, "mean_absolute_difference_in_changes_between_members_as_percent_of_their_mean_size": null}}}]}